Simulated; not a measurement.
{"formula": "Na2CeAcSe4", "space_group": "P2/m", "property": "band gap", "method": {"name": "HSE06, without phonons or spin–orbit coupling", "program": "dft", "known_error": "We have no test on such magnets, and in our tests on 44 magnetic insulators of 3d metals HSE06 missed the measured gap by 0.7 eV on average."}, "notes": ["Whether the gap is direct is judged in the zone of the magnetic cell, which is twice as large as the crystal's primitive cell and folds its bands.", "Spin–orbit coupling, which is left out, splits a partly filled f shell, and may change this gap markedly.", "The remaining notes are on the crystal's structure and ground state.", "r²SCAN leaves the 4f electron of trivalent Ce at the Fermi level, which can make an insulator a metal. A partly filled 4f shell has several states in r²SCAN, and a calculation can end in one that is up to 0.1 eV per atom above the lowest.", "r²SCAN+rVV10 can choose the wrong magnetic order, or give one to a crystal that really has none."], "caution": "The crystal's structure or ground state is in some doubt; see the notes after the results.", "values": {"band_gap_eV": 2.94, "gap_type": "indirect", "least_direct_gap_eV": 2.97, "band_gap_with_spin_orbit_eV": null}, "structure": {"cell": {"a": 7.319, "b": 4.393, "c": 7.618, "beta": 110.34}, "sites": [["Na", "1a", 0, 0, 0], ["Na", "1f", 0, 0.5, 0.5], ["Ce", "1e", 0.5, 0.5, 0], ["Ac", "1g", 0.5, 0, 0.5], ["Se", "2m", 0.258, 0, 0.7611], ["Se", "2n", 0.253, 0.5, 0.2414]], "relaxed_in": "r²SCAN+rVV10", "starting_structure": "a calculated one from the Alexandria database"}, "ground_state": {"method": "r²SCAN+rVV10", "program": "dft", "energy_above_hull_meV_per_atom": 6, "band_gap_eV": 1.05, "band_gap_with_spin_orbit_eV": 1.0, "magnetic_order": "antiferromagnetic", "kind_of_order_is_decided_in_this_method": false}, "notes_on_the_results": {"notes": ["HSE06 with spin–orbit coupling isn't set up here for magnets. The change that the coupling makes in r²SCAN+rVV10 would leave a gap of 2.89 eV, but what it does to this partly filled shell there needn't hold in HSE06.", "The remaining notes are on the crystal's structure and ground state.", "The magnetic order is undecided, since the lowest states are too close to rank with confidence.", "The gap depends on the order: in r²SCAN+rVV10 and on the same k-points, another state, with a net moment of 1.0 μB per formula unit, has a gap that is 0.09 eV narrower."]}, "run_times": {"this_property": ["HSE06 single point with band energies (16 atoms, 8 k-points, bands at 7 k-points, spin-polarised): 9.9 min on 32 vCPUs (Intel Xeon)."]}}